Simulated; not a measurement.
{"formula": "LiTlHPO3", "space_group": "C2", "property": "Pockels effect", "method": {"name": "r²SCAN perturbation theory for χ⁽²⁾, the Raman tensors and the Born charges, and r²SCAN+rVV10 finite displacements for the vibrations at Γ, in a clamped cell at 0 K and at low optical frequency", "program": "The DFT code, with our own scripts for combining those by Veithen, Gonze and Ghosez's formula", "known_error": "In our tests on ten bulk crystals with gaps over 1.5 eV in r²SCAN, a main entry was typically 16% from the measured one and 0.6 to 1.3 times it, but three or four times off against films of AlN and GaN, and other entries were rougher."}, "notes": ["r is in Voigt's notation, with x, y and z along a, b and c. Symmetry gives the entries that aren't listed, and all change sign in the inverted crystal.", "Each largest value is over all polarisations of the light and directions of the field. The field's sense, which isn't given, is the one that makes r positive, and its parts' signs follow that.", "A field E changes the refractive index n by −n³rE/2.", "The electrons' and the ions' parts are given for the six largest entries only.", "The tests that give the known error had no compound of Tl.", "The values leave out spin–orbit coupling.", "The remaining notes are on the crystal's structure and ground state.", "The gap in r²SCAN+rVV10 is typically 20 to 30% too narrow, by our tests.", "With spin–orbit coupling a gap in r²SCAN+rVV10 is usually too narrow, so it needn't be nearer the real one than the gap without."], "structure": {"cell": {"a": 14.194, "b": 5.006, "c": 5.317, "beta": 90.73}, "sites": [["Li", "4c", 0.2483, 0, 0.1843], ["Tl", "4c", 0.0891, 0.0319, 0.7497], ["H", "4c", 0.0568, 0.6013, 0.2177], ["P", "4c", 0.1429, 0.4919, 0.3083], ["O", "4c", 0.1362, 0.1904, 0.268], ["O", "4c", 0.1494, 0.5633, 0.5871], ["O", "4c", 0.2202, 0.6218, 0.1512]], "relaxed_in": "r²SCAN+rVV10", "starting_structure": "a measured one from the Crystallography Open Database"}, "values": {"largest_r_pm_per_V": 4.81, "largest_n3r_pm_per_V": 29.4, "largest_n3r_over_the_permittivity_along_the_field_pm_per_V": 2.16, "of_the_largest_r": {"light_polarised": "at θ = 48° from z and φ = 91° from x", "field": "at θ = 11° from z and φ = −68° from x", "electrons_part_pm_per_V": 1.25, "ions_part_pm_per_V": 3.56, "clamped_permittivity_along_the_field": 13.8, "vibrations_that_give_most": [{"frequency_cm-1": 75, "part_pm_per_V": 2.02, "kinetic_energy": "43% on O, 30% on Tl and 24% on P"}, {"frequency_cm-1": 89, "part_pm_per_V": 1.14, "kinetic_energy": "42% on O, 29% on Tl and 24% on P"}]}, "of_the_largest_n3r_over_the_permittivity": {"light_polarised": "at θ = 50° from z and φ = 93° from x", "field": "at θ = 23° from z and φ = −98° from x", "refractive_index": 1.828, "r_pm_per_V": 4.69, "electrons_part_pm_per_V": 1.25, "ions_part_pm_per_V": 3.43, "clamped_permittivity_along_the_field": 13.3, "vibrations_that_give_most": [{"frequency_cm-1": 75, "part_pm_per_V": 1.71, "kinetic_energy": "43% on O, 30% on Tl and 24% on P"}, {"frequency_cm-1": 89, "part_pm_per_V": 1.2, "kinetic_energy": "42% on O, 29% on Tl and 24% on P"}]}, "r_pm_per_V": {"r43": -4.74, "r22": 3.07, "r32": -1.85, "r52": -0.73, "r12": 0.5, "r41": -0.34, "r61": 0.13, "r63": -0.08}, "electrons_parts_pm_per_V": {"r43": -1.25, "r22": 1.31, "r32": -1.19, "r52": 0.11, "r12": -0.28, "r41": 0.13}, "ions_parts_pm_per_V": {"r43": -3.49, "r22": 1.76, "r32": -0.66, "r52": -0.84, "r12": 0.78, "r41": -0.47}, "refractive_indices_for_light_polarised": {"along b": 1.81, "at θ = 64° from z and φ = 0° from x": 1.829, "at θ = 26° from z and φ = 180° from x": 1.858}}, "ground_state": {"method": "r²SCAN+rVV10", "program": "dft", "energy_above_hull_meV_per_atom": 1, "magnetic_order": "none"}, "notes_on_the_results": {"notes": ["The electrons' response keeps r²SCAN's own gap, which is about 4.6 eV on its k-mesh, though a mesh can miss the band edges. The cell is clamped, as above its acoustic resonances, so the part that a piezoelectric strain adds is left out.", "An assumed error of 0.06 eV/Å² in the force constants could change the largest r by about 0.53 pm/V.", "The product n³r is largest for about the same light and field as r.", "An assumed error of 0.06 eV/Å² in the force constants could change the r in the largest n³r over the permittivity by about 0.56 pm/V."]}, "run_times": {"this_property": ["r²SCAN DFPT Raman tensors and χ⁽²⁾ with their ground state (14 atoms, 3×3×3 k-mesh, 180-point k-mesh for the density and further k-points of its own for the field's response): 65 s on 16 vCPUs (AMD EPYC).", "r²SCAN+rVV10 finite-difference Γ-point phonons with their ground state (14 atoms, 60 k-points): 93 s on 16 vCPUs (AMD EPYC).", "r²SCAN DFPT permittivity and Born charges with their ground state (14 atoms, 60 k-points, further k-points of its own for the field's response): 12 s on 16 vCPUs (AMD EPYC).", "Together these used 45 vCPU-minutes."]}}